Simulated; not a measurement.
{"formula": "Sc3Mg4Al", "space_group": "Immm", "property": "surface energy and work function", "of": {"face": "(0 1 1)", "termination": "half a plane of Sc, with Mg at 0.63 Å, Mg at 1.22 Å, Sc at 1.87 Å and Al at 2.42 Å beneath it as cut"}, "method": {"name": "r²SCAN on a slab", "program": "dft", "known_error": "In our r²SCAN tests, work functions were 0.2 eV too low on average and up to 0.7 (37 faces of 16 crystals), and five elements' mean surface energies within 21% of measurement; compounds' are untested."}, "notes": ["The surface stress is rough: in our test on one face of a metal, it went from 0.8 to 1.9 N/m with the mesh and the thickness.", "The cut leaves half of one plane on each side, and a face that ends in a whole plane can have very different values.", "The cut breaks 16.5 Sc–Mg (3.07 to 3.13 Å), 11.0 Mg–Mg (3.05 to 3.44 Å), 5.5 Sc–Al (3.05 Å) and 5.5 Sc–Sc (3.39 Å) bonds per nm², for the two new faces together.", "The slab is bare and stoichiometric. A learned potential (PET-OMat) chose its cut and starting positions, from which r²SCAN relaxed it. A reconstruction may have been missed, and no other thickness was tried."], "structure": {"cell": {"a": 3.511, "b": 4.993, "c": 20.055}, "sites": [["Sc", "2a", 0, 0, 0], ["Sc", "4j", 0.5, 0, 0.3854], ["Mg", "4i", 0, 0, 0.2524], ["Mg", "4j", 0.5, 0, 0.1295], ["Al", "2c", 0.5, 0.5, 0]], "relaxed_in": "r²SCAN", "starting_structure": "a calculated one from the Alexandria database", "slab": {"atoms": 48, "thickness_A": 14.5, "surface_cell": {"a": 3.51, "b": 20.67, "gamma": 90.0}}}, "values": {"surface_energy_J_per_m2": 1.14, "work_function_eV": 3.54, "tensile_surface_stress_averaged_over_directions_N_per_m": 1.3, "outer_atoms_move_out_from_slab_middle_A": {"Sc": -0.27}}, "ground_state": {"method": "r²SCAN", "program": "dft", "energy_above_hull_meV_per_atom": 29, "magnetic_order": "none"}, "notes_on_the_results": {"notes": ["Another cut of this face gives 1.07 J/m², as the mean of its two sides.", "Another cut of this face gives 1.12 J/m², as the mean of its two sides."]}, "run_times": {"this_property": ["The learned potential PET-OMat, first guess at the structure, which DFT may not use (8 atoms): 10 s on 4 vCPUs (AMD EPYC).", "The learned potential PET-OMat, screening and relaxations of candidate slabs, 3 runs (at most 112 atoms): from 32 s (1 face) to 3.6 min (14 faces) on 16 vCPUs, summing to 4.8 min.", "r²SCAN relaxation in a fixed cell, 2 runs (cell with vacuum): 61 s (16 atoms, 88 k-points, 3 steps) and 2.8 min (24 atoms, 44 k-points, 4 steps) on 4 vCPUs.", "r²SCAN relaxation in a fixed cell, 4 runs (cell with vacuum): from 1.8 min (48 atoms, 22 k-points, 5 steps) to 3.5 min (48 atoms, 22 k-points, 4 steps) on 16 vCPUs (Intel Xeon), summing to 11 min.", "r²SCAN single point, 4 runs: from 95 s (8 atoms, 1,344 k-points) to 3.6 min (24 atoms, 96 k-points, cell with vacuum) on 4 vCPUs, summing to 8.7 min.", "r²SCAN single point, 7 runs: from 33 s (8 atoms, 1,360 k-points) to 2.1 min (48 atoms, 48 k-points, cell with vacuum) on 16 vCPUs, summing to 7.7 min.", "Together these used 7.2 vCPU-hours.", "These runs were for 6 cuts of its faces together."]}}